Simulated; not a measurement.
{"material": "amorphous SiO₂/largely crystalline HfO₂ with an oxide layer of 75% Ba and 25% Lu", "family": "dipole layers between amorphous silica and largely crystalline hafnia", "design": {"dopant": "Ba", "codopant": "Lu", "share": 25}, "added_cations_1e14_per_cm2": {"Ba": 5.44, "Lu": 1.81}, "method": "Learned potentials made this structure. NEP89 quenched the two films, and PET-MAD relaxed them, and then, with every mass set to 25 u, melted the middle of the stack at 5000 K, held it at 3200 K for 4.5 ps, cooled it to 1400 K in 9 ps and then to 100 K, and relaxed it. r²SCAN at 500 eV (PAW, Γ point, dipole correction) then relaxed it for up to 12 steps, towards 0.12 eV/Å. Atoms tagged 0 stayed where the potentials put them, and those tagged 2 moved as one body. The undoped stacks' and crystalline oxides' values were calculated beforehand in the DFT code, with the same PAW files. A threshold shift is the vacuum step of a blank, which is the same stack with a layer of HfO₂, less this stack's.", "check_against_measurements": "This method missed its check: for six elements, differences between mean shifts were 0.32 V off, where 0.25 was allowed and predicting no change gives 0.44. That supports a large change's direction, and not its size. The other quantities are unchecked. No measured shift was compared for Ba. No measured shift was compared for Lu.", "limits": "There is no silicon channel, gate metal or fixed charge, and the layer was put at the interface by hand. The potentials have no explicit long-range electrostatics. PET-MAD's energies favour large dipoles more than r²SCAN's do, so it probably exaggerates differences between layers. The slab's free faces can set its gap. The melt's height is fixed by an assumed volume for each oxide, which the added thickness mostly repeats.", "note": "This is one small glass. Its step scatters from glass to glass by 0.6 to 1.2 V, depending on the layer, so only the mean of many is a prediction. A state's shares are as the DFT code divides it among the atoms, and another division would give other shares.", "zero_of_the_shifts": "The blank only adds HfO₂ to HfO₂, which should shift nothing, yet its vacuum step lies 0.26 ± 0.05 V from that of the stack with no layer, for an unknown cause. So the zero of these shifts is unsure by about that much, and those from the blank were mostly more negative than the measured ones.", "threshold_shift_of_all_cells_V": {"mean": -1.091, "standard_error": 0.083, "cells": 128, "mean_from_the_stack_with_no_layer": -0.827}, "r2SCAN": {"vacuum_step_hafnia_less_silica_eV": -0.532, "slab_gap_eV": 4.023, "highest_filled_state_shares": {"O": 0.87, "Si": 0.0, "Hf": 0.01, "Lu": 0.04, "Ba": 0.08}, "lowest_empty_state_shares": {"O": 0.4, "Si": 0.0, "Hf": 0.6, "Lu": 0.0, "Ba": 0.0}, "threshold_shift_V": -1.293, "largest_force_left_eV_per_angstrom": 0.303, "dopants": {"Ba": {"effective_coordination_number": 5.22, "oxygen_bond_angstrom": 2.701, "share_of_its_oxygens_on_Si": 0.58, "share_of_its_oxygens_on_Hf": 0.42}, "Lu": {"effective_coordination_number": 5.98, "oxygen_bond_angstrom": 2.256, "share_of_its_oxygens_on_Si": 0.38, "share_of_its_oxygens_on_Hf": 0.62}}, "Si_O_Si_bridges": 43, "oxygens_on_one_Si": 10, "O_O_bonds": 0}, "structure_from_the_learned_potentials": {"cell_angstrom": [10.5, 10.5, 30.0], "elements": "O Si O O O O O O Si Si O O O Si O O O Si O O Si O O O Si Si O Si Si Si Si O O O O O O Si Si O Si O Si O O O O O Si Si O O O Si O O O Si O O Si O Si O O Si Si O O O O O Hf O O O Hf O O O O O O O O O Hf O Hf O O O O O O O Hf O O O O O Hf O Hf O O O Hf O Hf Hf Hf O O O Hf O Hf Hf O O O Hf Hf O Hf O Hf O O Hf O O O Hf O Hf Hf Hf O Hf O O Lu O O O Ba Ba Ba Ba Ba O O O O O O Ba Lu", "tags": "11000011000111110101000110110001100010001001010111000100100101010110100021211122221122221212212211122111121222221212111121122122212211111212211111111111111111111", "positions_angstrom": [[0.678, 4.34, 12.086], [0.873, 1.064, 9.588], [7.84, 9.416, 5.954], [8.157, 5.403, 7.743], [1.144, 0.239, 6.201], [3.814, 4.537, 5.941], [6.309, 8.778, 10.51], [6.599, 0.88, 10.082], [5.002, 1.686, 6.476], [2.759, 5.348, 6.904], [5.724, 2.92, 5.73], [4.055, 0.998, 11.982], [5.216, 9.295, 14.297], [4.34, 8.296, 13.379], [8.586, 3.982, 12.412], [7.678, 6.874, 11.342], [7.448, 3.324, 9.252], [9.692, 4.88, 11.694], [1.737, 1.59, 8.323], [4.19, 10.097, 9.835], [8.158, 5.497, 6.116], [0.932, 2.723, 6.003], [3.029, 6.828, 6.322], [9.397, 4.938, 10.073], [3.307, 10.296, 11.196], [9.995, 9.21, 9.006], [9.674, 8.608, 10.492], [1.244, 2.828, 11.957], [6.322, 9.556, 6.52], [4.019, 7.942, 6.938], [8.679, 4.283, 8.794], [5.481, 6.014, 10.225], [3.38, 9.028, 12.204], [1.177, 5.092, 6.803], [6.14, 9.698, 8.138], [0.122, 8.522, 5.958], [0.872, 1.889, 13.184], [4.744, 5.787, 8.8], [5.435, 4.437, 6.185], [9.903, 0.354, 9.056], [6.144, 7.28, 11.058], [5.652, 0.36, 5.86], [0.051, 3.935, 6.581], [5.027, 3.213, 13.186], [9.838, 3.474, 7.975], [5.126, 2.979, 10.487], [8.956, 8.503, 7.994], [1.802, 0.117, 10.588], [1.511, 8.074, 16.983], [6.157, 2.34, 9.419], [4.578, 7.365, 8.375], [5.369, 8.294, 6.106], [9.338, 4.465, 5.627], [9.05, 7.723, 11.754], [8.583, 6.984, 5.716], [2.973, 9.179, 6.847], [0.439, 2.251, 10.602], [1.333, 9.26, 6.804], [5.412, 1.902, 8.022], [2.802, 3.172, 11.674], [9.041, 8.372, 6.372], [8.814, 8.68, 13.01], [1.845, 1.586, 6.703], [9.948, 6.444, 12.159], [5.596, 4.886, 7.747], [4.314, 2.612, 11.9], [5.786, 10.015, 9.642], [3.397, 1.702, 6.294], [0.262, 8.391, 16.014], [3.217, 5.222, 8.487], [0.969, 8.95, 8.361], [6.674, 5.241, 5.486], [6.41, 7.779, 24.087], [3.981, 9.587, 20.851], [10.366, 6.04, 24.461], [9.061, 7.798, 18.909], [7.807, 9.444, 18.801], [9.506, 2.579, 20.593], [2.308, 9.537, 24.508], [5.113, 9.528, 24.457], [2.627, 4.281, 22.684], [10.407, 4.292, 22.497], [9.209, 9.532, 20.847], [9.523, 4.864, 18.593], [2.309, 6.031, 24.502], [7.883, 0.782, 22.696], [6.409, 0.78, 24.084], [7.555, 9.533, 24.514], [0.052, 4.491, 20.35], [10.414, 0.784, 22.501], [7.011, 4.277, 18.938], [10.359, 2.544, 24.451], [2.633, 0.782, 22.693], [1.148, 8.144, 18.609], [5.164, 7.774, 22.499], [7.885, 7.786, 22.703], [2.689, 9.653, 19.154], [2.725, 2.677, 16.754], [6.589, 2.437, 20.595], [5.156, 4.278, 22.491], [2.303, 2.536, 24.503], [8.168, 2.699, 17.006], [5.354, 0.772, 20.34], [1.505, 1.016, 19.068], [2.982, 2.529, 18.63], [10.415, 7.798, 22.508], [1.169, 6.182, 20.462], [7.879, 4.288, 22.691], [3.747, 6.031, 22.974], [7.55, 2.533, 24.502], [8.997, 6.036, 22.987], [1.159, 4.285, 24.081], [9.035, 4.448, 16.649], [5.162, 0.775, 22.496], [1.257, 9.513, 20.652], [5.112, 6.024, 24.453], [5.264, 7.748, 20.386], [4.058, 0.69, 18.755], [0.019, 7.87, 20.349], [7.837, 6.118, 19.291], [5.108, 2.532, 24.45], [7.489, 9.272, 16.814], [0.051, 3.987, 15.617], [1.165, 7.786, 24.091], [1.16, 0.785, 24.086], [4.003, 5.975, 20.837], [3.748, 9.532, 22.979], [7.555, 6.029, 24.512], [8.993, 2.537, 22.977], [6.519, 7.562, 18.709], [10.365, 9.544, 24.472], [3.743, 2.532, 22.973], [4.03, 2.504, 20.779], [4.198, 4.265, 18.749], [6.469, 9.494, 20.369], [7.928, 2.35, 19.013], [6.481, 6.034, 20.746], [6.405, 4.281, 24.079], [10.488, 0.626, 20.357], [9.001, 9.537, 22.991], [2.634, 7.784, 22.696], [5.409, 4.22, 20.376], [6.665, 0.846, 18.602], [9.172, 6.069, 20.876], [8.884, 8.851, 15.212], [2.231, 6.597, 16.897], [5.375, 7.312, 12.462], [9.194, 0.594, 18.804], [6.71, 5.103, 13.585], [4.932, 7.857, 16.509], [0.649, 1.378, 15.858], [6.403, 0.9, 15.803], [8.942, 0.993, 12.399], [7.865, 5.776, 15.853], [3.606, 7.19, 14.284], [1.599, 3.857, 19.344], [8.809, 0.364, 14.806], [2.584, 9.33, 17.015], [3.831, 7.856, 18.966], [2.224, 4.939, 14.787], [2.735, 5.9, 19.039]]}, "structure_after_r2SCAN": {"cell_angstrom": [10.5, 10.5, 30.0], "elements": "O Si O O O O O O Si Si O O O Si O O O Si O O Si O O O Si Si O Si Si Si Si O O O O O O Si Si O Si O Si O O O O O Si Si O O O Si O O O Si O O Si O Si O O Si Si O O O O O Hf O O O Hf O O O O O O O O O Hf O Hf O O O O O O O Hf O O O O O Hf O Hf O O O Hf O Hf Hf Hf O O O Hf O Hf Hf O O O Hf Hf O Hf O Hf O O Hf O O O Hf O Hf Hf Hf O Hf O O Lu O O O Ba Ba Ba Ba Ba O O O O O O Ba Lu", "tags": "11000011000111110101000110110001100010001001010111000100100101010110100021211122221122221212212211122111121222221212111121122122212211111212211111111111111111111", "positions_angstrom": [[0.556, 4.481, 12.071], [0.808, 1.142, 9.572], [7.84, 9.416, 5.954], [8.157, 5.403, 7.743], [1.144, 0.239, 6.201], [3.814, 4.537, 5.941], [6.06, 8.835, 10.524], [6.534, 0.916, 10.075], [5.002, 1.686, 6.476], [2.759, 5.348, 6.904], [5.724, 2.92, 5.73], [3.95, 1.046, 11.894], [5.166, 9.396, 13.959], [4.221, 8.354, 13.176], [8.431, 4.056, 12.249], [7.573, 6.948, 11.19], [7.448, 3.324, 9.252], [9.565, 4.997, 11.653], [1.737, 1.59, 8.323], [4.09, 10.273, 9.67], [8.158, 5.497, 6.116], [0.932, 2.723, 6.003], [3.029, 6.828, 6.322], [9.384, 5.031, 10.02], [3.221, 10.369, 11.052], [9.995, 9.21, 9.006], [9.658, 8.615, 10.475], [1.079, 2.945, 11.918], [6.322, 9.556, 6.52], [4.019, 7.942, 6.938], [8.679, 4.283, 8.794], [5.437, 5.987, 10.226], [3.326, 9.04, 11.943], [1.177, 5.092, 6.803], [6.14, 9.698, 8.138], [0.122, 8.522, 5.958], [0.589, 2.028, 13.105], [4.744, 5.787, 8.8], [5.435, 4.437, 6.185], [9.903, 0.354, 9.056], [6.024, 7.316, 11.008], [5.652, 0.36, 5.86], [0.051, 3.935, 6.581], [4.927, 3.212, 13.061], [9.838, 3.474, 7.975], [5.022, 3.03, 10.398], [8.956, 8.503, 7.994], [1.696, 0.18, 10.561], [0.226, 9.058, 16.621], [6.119, 2.381, 9.405], [4.578, 7.365, 8.375], [5.369, 8.294, 6.106], [9.338, 4.465, 5.627], [8.872, 7.848, 11.718], [8.583, 6.984, 5.716], [2.973, 9.179, 6.847], [0.359, 2.376, 10.508], [1.333, 9.26, 6.804], [5.412, 1.902, 8.022], [2.653, 3.212, 11.607], [9.041, 8.372, 6.372], [8.418, 8.896, 12.802], [1.845, 1.586, 6.703], [9.748, 6.558, 12.198], [5.596, 4.886, 7.747], [4.165, 2.664, 11.786], [5.685, 10.08, 9.6], [3.397, 1.702, 6.294], [-1.066, 9.248, 15.727], [3.217, 5.222, 8.487], [0.969, 8.95, 8.361], [6.674, 5.241, 5.486], [5.057, 8.898, 23.67], [2.644, 10.703, 20.445], [9.013, 7.159, 24.043], [7.772, 8.885, 18.533], [6.538, 10.554, 18.436], [8.166, 3.688, 20.167], [0.955, 10.655, 24.09], [3.76, 10.646, 24.039], [1.274, 5.4, 22.266], [9.054, 5.411, 22.08], [7.876, 10.662, 20.408], [8.27, 5.988, 18.264], [0.956, 7.149, 24.084], [6.53, 1.901, 22.279], [5.056, 1.898, 23.666], [6.202, 10.651, 24.096], [-1.227, 5.588, 19.987], [9.061, 1.902, 22.083], [5.69, 5.407, 18.513], [9.006, 3.662, 24.034], [1.28, 1.9, 22.275], [-0.07, 9.063, 18.261], [3.811, 8.892, 22.081], [6.532, 8.905, 22.285], [1.374, 10.749, 18.768], [1.521, 3.671, 16.362], [5.268, 3.562, 20.151], [3.803, 5.397, 22.074], [0.95, 3.654, 24.085], [6.939, 3.946, 16.545], [4.047, 1.884, 19.918], [0.19, 2.124, 18.647], [1.688, 3.634, 18.254], [9.062, 8.916, 22.09], [-0.13, 7.265, 20.146], [6.526, 5.406, 22.273], [2.394, 7.149, 22.557], [6.197, 3.651, 24.085], [7.644, 7.155, 22.569], [-0.194, 5.403, 23.663], [8.103, 5.565, 16.309], [3.809, 1.894, 22.078], [-0.091, 10.623, 20.204], [3.759, 7.142, 24.035], [3.961, 8.856, 19.99], [2.74, 1.774, 18.364], [-1.289, 8.947, 19.957], [6.532, 7.212, 18.91], [3.755, 3.65, 24.032], [6.26, 10.259, 16.501], [-1.036, 4.837, 15.222], [-0.188, 8.905, 23.673], [-0.193, 1.904, 23.668], [2.689, 7.092, 20.423], [2.396, 10.65, 22.562], [6.202, 7.148, 24.094], [7.64, 3.655, 22.56], [5.216, 8.645, 18.332], [9.012, 10.663, 24.054], [2.39, 3.651, 22.555], [2.699, 3.622, 20.352], [2.882, 5.388, 18.335], [5.138, 10.614, 19.958], [6.605, 3.49, 18.561], [5.177, 7.137, 20.365], [5.052, 5.399, 23.662], [9.151, 1.751, 19.927], [7.648, 10.655, 22.574], [1.28, 8.903, 22.278], [4.088, 5.344, 19.958], [5.384, 1.967, 18.167], [7.861, 7.165, 20.483], [7.468, 9.296, 14.86], [1.069, 7.657, 16.469], [5.216, 7.254, 12.392], [7.904, 1.723, 18.338], [6.546, 5.134, 13.414], [3.702, 9.004, 16.2], [-0.421, 2.022, 15.591], [5.641, 1.871, 15.26], [8.665, 1.1, 12.119], [7.194, 6.988, 15.34], [3.275, 7.514, 14.142], [0.279, 4.969, 18.903], [7.786, 0.914, 14.344], [1.195, 10.41, 16.62], [2.548, 8.981, 18.568], [1.317, 5.71, 14.639], [1.405, 7.029, 18.665]]}, "run_times": ["melt and quench of 2 cells with the learned potential PET-MAD, 64 runs (161 atoms): 1,954 to 5,116 s each on 4 vCPUs (AMD EPYC, Intel Xeon).", "r²SCAN relaxation, 128 runs (161 atoms): 110 to 1,022 s each on 16 vCPUs (AMD EPYC, Intel Xeon).", "HSE06 single point, 4 runs (161 atoms): 421 to 685 s each on 16 vCPUs (AMD EPYC, Intel Xeon)."]}